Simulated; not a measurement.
{"formula": "MgMo2O2(PO4)2", "space_group": "P1", "property": "relaxed structure and formation energy", "method": {"name": "r²SCAN+U (U = 2.7 eV on Mo)", "program": "dft", "known_error": "On oxides and halides with a U in our tests, it missed measured formation enthalpies by 0.03 eV per atom and volumes by 1% on average. Its competing phases and elements may have used any of our builds. Put on one zero, their energies agreed within 0.13 meV per atom in nine of ten, but about one magnetic run in fifty ended in another state."}, "notes": ["A learned potential took the relaxation's first steps, and DFT finished it. No distortion of lower symmetry was looked for, except any that an order of spins or orbitals brings, so the crystal may be unstable against one.", "The hull is built from a list of measured and predicted phases of these elements, in the same method. Most of those were relaxed by a learned potential and then loosely by DFT, which in a few left the potential's cell as it was.", "The energies of the metals with a U, and of O₂, F₂ and Cl₂, each have a shift that is fitted to measured formation enthalpies.", "A label such as Mo1 counts that element's sites, in the structure's order.", "The formation energy is relative to hcp Mg, Mo's fitted energy, black P (measured enthalpies usually start from red P or else from white P, which lies higher) and O₂'s fitted energy.", "Its gap is called direct or indirect in the zone of the magnetic cell, which is twice as large as the crystal's primitive cell and folds its bands.", "The gap in r²SCAN+U may be too narrow, but a U on Mo or W can also open a gap in a crystal that is really a metal.", "r²SCAN+U can choose the wrong magnetic order, or give one to a crystal that really has none."], "caution": "Some of these results are doubtful; see the notes after them.", "values": {"formation_energy_eV_per_atom": -2.348, "energy_above_hull_meV_per_atom": 106, "band_gap_eV": 1.75, "gap_is_direct": true, "least_direct_gap_eV": 1.75, "density_g_per_cm3": 3.94, "volume_Å3_per_atom": 12.32, "magnetic_order": "antiferromagnetic", "kind_of_order_is_decided_in_this_method": true, "net_moment_μB_per_formula_unit": 0.0, "dimensions_of_bonding": 3, "is_polar": true, "nearest_neighbours_Å": {"P–O": 1.5, "Mo–O": 1.79, "Mg–O": 1.96}, "neighbours": {"Mg": "5 O at 1.96 to 2.14 Å", "Mo1": "6 O at 2.05 to 2.16 Å [MoO₆ octahedron, angles 82 to 95°]", "Mo2": "6 O at 1.79 to 2.19 Å [MoO₆ octahedron, uneven bonds, angles 81 to 98°]", "P1 and P2": "4 O at 1.50 to 1.58 Å", "O1, O4, O9 and O10": "1 P at 1.55 to 1.58 Å, 1 Mg at 2.01 to 2.14 Å and 1 Mo at 2.15 to 2.19 Å", "O2, O3, O5 and O8": "1 P at 1.50 to 1.54 Å and 1 Mo at 1.99 to 2.06 Å (P–O–Mo 140 to 144°)", "O6": "2 Mo at 1.92 and 2.11 Å and 1 Mg at 1.96 Å", "O7": "2 Mo at 1.79 and 2.05 Å (154° apart)"}, "shortest_distances_of_other_pairs_Å": {"Mg–Mo": 3.0, "Mo–Mo": 3.75}, "lowest_mixture_of_other_formulas": [{"formula": "Mg2P2O7", "space_group": "P2_1/c", "share_of_atoms": 0.367, "formation_energy_eV_per_atom": -2.866, "structure_is_from": "the Materials Project"}, {"formula": "MoO(PO4)", "space_group": "P4/n", "share_of_atoms": 0.233, "formation_energy_eV_per_atom": -2.251, "structure_is_from": "the Materials Project"}, {"formula": "MoO2", "space_group": "P4_2/mnm", "share_of_atoms": 0.2, "formation_energy_eV_per_atom": -2.052, "structure_is_from": "the Materials Project"}, {"formula": "MoPO4", "space_group": "Cmcm", "share_of_atoms": 0.2, "formation_energy_eV_per_atom": -2.339, "structure_is_by_analogy": true}], "energy_above_that_mixture_meV_per_atom": 106}, "structure": {"cell": {"a": 5.269, "b": 5.411, "c": 7.33, "alpha": 108.52, "beta": 108.82, "gamma": 93.04}, "sites": [["Mg", "1a", 0, 0, 0], ["Mo", "1a", 0.6827, 0.4416, 0.0723], ["Mo", "1a", 0.6819, 0.9488, 0.5586], ["P", "1a", 0.078, 0.5503, 0.7944], ["P", "1a", 0.3093, 0.3347, 0.3523], ["O", "1a", 0.0191, 0.7889, 0.7213], ["O", "1a", 0.3727, 0.1203, 0.4485], ["O", "1a", 0.3824, 0.5639, 0.8768], ["O", "1a", 0.3886, 0.2548, 0.1557], ["O", "1a", 0.4246, 0.6121, 0.5029], ["O", "1a", 0.6775, 0.0972, 0.833], ["O", "1a", 0.7229, 0.7728, 0.3213], ["O", "1a", 0.9299, 0.2885, 0.626], ["O", "1a", 0.9745, 0.6207, 0.9815], ["O", "1a", 0.9935, 0.2834, 0.2533]], "relaxed_in": "r²SCAN+U (U = 2.7 eV on Mo)", "before_relaxation": {"source": "a calculated one from the Materials Project", "space_group": "P1", "cell": {"a": 5.309, "b": 5.518, "c": 7.5, "alpha": 109.62, "beta": 108.77, "gamma": 91.36}, "sites": [["Mg", "1a", 0, 0, 0], ["Mo", "1a", 0.6742, 0.449, 0.0709], ["Mo", "1a", 0.6803, 0.9418, 0.5612], ["P", "1a", 0.0679, 0.5393, 0.7939], ["P", "1a", 0.3061, 0.3395, 0.3468], ["O", "1a", 0.0115, 0.7728, 0.7206], ["O", "1a", 0.3687, 0.1271, 0.4362], ["O", "1a", 0.3759, 0.5562, 0.8777], ["O", "1a", 0.3832, 0.2634, 0.1494], ["O", "1a", 0.4169, 0.6151, 0.4964], ["O", "1a", 0.6752, 0.1118, 0.8462], ["O", "1a", 0.7199, 0.7589, 0.303], ["O", "1a", 0.9377, 0.2751, 0.6327], ["O", "1a", 0.9634, 0.6209, 0.9794], ["O", "1a", 0.9885, 0.2958, 0.2483]]}}, "notes_on_the_results": {"notes": ["Through its 5 O, Mg shares edges with 2 Mo and 2 P, and corners with 2 Mo. Through its 6 O, Mo1 shares an edge with 1 Mg, and corners with 2 Mg, 2 Mo (Mo–O–Mo 147 to 154°) and 4 P. Through its 6 O, Mo2 shares an edge with 1 Mg, and corners with 2 Mo (Mo–O–Mo 147 to 154°) and 4 P. Through its 4 O, each P shares an edge with 1 Mg, and corners with 4 Mo.", "Another structure of this formula, one from the Materials Project in space group P-1, lies 69 meV per atom below the crystal. That structure has a formation energy of −2.417 eV per atom and 12.0 Å³ per atom, and is listed with 15 atoms in its primitive cell. On its own mesh of k-points, that structure's gap is 1.5 eV in r²SCAN+U (a full calculation may find another magnetic order, and a gap that differs by about 1 eV).", "Occupations of the d shells' natural orbitals, out of 1 for each spin, with U = 2.7 eV on Mo: Mo1, majority 0.98, 0.94, 0.93, 0.29, 0.26 and minority 0.25, 0.23, 0.11, 0.09, 0.08; Mo2, majority 0.98, 0.46, 0.45, 0.39, 0.31 and minority 0.36, 0.30, 0.26 × 2, 0.15.", "The electrons with a U may settle in several states, and this is the lowest that a search found in this cell."]}, "run_times": {"relaxation_and_ground_state": ["The learned potential PET-MAD, first guess at the structure, which DFT may not use (15 atoms): 17 s on 4 vCPUs (Intel Xeon).", "r²SCAN+U single point, 5 runs (15 atoms, 54 k-points): from 29 s (light settings) to 77 s (spin-polarised) on 4 vCPUs (Intel Xeon), summing to 3.9 min.", "r²SCAN+U single point, 29 runs (spin-polarised): from 8 s (30 atoms, 3×3×3 k-mesh, light settings) to 2.0 min (30 atoms, 144 k-points) on 16 vCPUs, summing to 11 min.", "r²SCAN+U search for the lowest filling of the orbitals, 2 runs (spin-polarised, light settings): 32 s (30 atoms, 8 k-points) and 2.1 min (15 atoms, 18 k-points) on 4 vCPUs (Intel Xeon).", "r²SCAN+U relaxation, 4 runs (spin-polarised): from 23 s (15 atoms, 54 k-points, 8 steps) to 58 s (15 atoms, 120 k-points, 13 steps) on 16 vCPUs (AMD EPYC), summing to 2.7 min.", "r²SCAN+U single point with band energies, 2 runs (30 atoms, 144 k-points, spin-polarised): 73 s (bands at 76 k-points) and 82 s (bands at 125 k-points) on 16 vCPUs (AMD EPYC).", "Together these used 4.7 vCPU-hours."]}}